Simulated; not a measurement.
{"material": "AlN with Sc on 41.7% of the cation sites, as a (0001) film at +1% biaxial strain", "series": ["AlN with n Sc on cation sites, in a cell of 48 formula units, as a film at +1% strain: the number n changes", "AlN with 20 Sc on cation sites, in a cell of 48 formula units, as a film: the strain changes"], "method": "Plane-wave PAW DFT in our DFT code, with static nuclei, in a neutral periodic cell of 48 formula units, Al28Sc20N48. Structures were searched with the learned potential PET-MAD, which also proposed the steps, and relaxed on r²SCAN+rVV10's forces at the k-point (¼, ¼, ¼). Values in r²SCAN, PBEsol and LDA are each relaxed again in that functional, on its own lattice, and HSE06's are single points on the r²SCAN+rVV10 structures. Energies, gaps and charges are taken on four k-points that include Γ, after a search for lower electronic states, which also tries spin in the main method, and in the others if the gap is narrow. A gap is between the last filled and the first empty level there, a defect's included. The smooth cutoff is centred at 570 eV, or 510 eV in HSE06. The film is a bulk cell with no surfaces, whose plane is held at this strain from the same composition's stress-free wurtzite phase (positive is tensile). Its height is free. The cations are in one fixed quasi-random arrangement. Coordinations are Hoppe's effective ones, with their weighted bond lengths. The layered structure is the wurtzite's own cell, relaxed with each column's mean buckling held at zero, so it needn't be a minimum. Two cells' levels are lined up by the mean electrostatic potential at their N atoms. There is no vibrational, surface or interface energy.", "known_errors": ["The checks against measurements give mean differences, for r²SCAN+rVV10 unless another method is named. Our marks were set beforehand. A value's is in brackets, and changes between compositions or stresses have to be within 50% of their size, with 80% going the right way.", "The lattice constant a, against AlScN and GaScN films: 0.8% off on 13 values (mark 1%); the changes are 31% off; 9 of 9 go the right way. This met our marks.", "The ratio c/a, against AlScN, AlBN, GaScN and ZnMgO films: 0.9% off on 20 values (mark 1.5%); the changes are 33% off; 12 of 12 go the right way. This met our marks.", "The HSE06 gap, against AlScN, AlBN, AlYN and ZnMgO films: 12% off on 13 values (mark 10%); the changes are 39% off; 7 of 8 go the right way. This missed our marks.", "The dopant's share past which rock salt is lower than wurtzite, against where it first appears in films: 33% off on 4 values (mark 25%). This missed our marks. It's 49% against 35 to 40% in AlScN, 37% against 58% in ZnMgO, and 19% against 30% in AlCrN.", "Other dopants weren't checked, nor the effects of vacancies or strain.", "VASP's r²SCAN+rVV10 differs by 1% on 7 energies (of 339 meV per formula unit on average).", "In undoped crystals, on 33 energies (of 350 meV per formula unit on average), the differences from the RPA are 3% for r²SCAN+rVV10, 5% for r²SCAN, 9% for PBEsol, 6% for LDA and 4% for HSE06.", "A doped cell's stress-free phases are searched twice, the second time harder. So a lower form may remain.", "Another quasi-random arrangement of the dopants changed 36 energies between phases by 5% on average, and 27 meV per formula unit at most."], "energy_over_the_wurtzite_phase_meV_per_formula_unit": {"layered hexagonal (held flat)": {"r²SCAN+rVV10": 113.5, "r²SCAN": 130.3, "PBEsol": 71.5, "LDA": 52.8, "HSE06": 113.4, "methods_agree_on_the_sign": "yes"}}, "lowest_of_these": {"r²SCAN+rVV10": "wurtzite", "r²SCAN": "wurtzite", "PBEsol": "wurtzite", "LDA": "wurtzite", "HSE06": "wurtzite"}, "changes": {"from": "AlN with Sc on 41.7% of the cation sites, as a (0001) film at 0% biaxial strain", "the layered hexagonal (held flat) phase's energy over the wurtzite phase's, in meV per formula unit": {"r²SCAN+rVV10": -56.1, "r²SCAN": -57.5, "PBEsol": -50.4, "LDA": -47.8, "HSE06": -55.7, "methods_agree_on_the_sign": "yes"}, "the wurtzite phase's gap, in eV": {"r²SCAN+rVV10": -0.34, "r²SCAN": -0.3, "PBEsol": -0.41, "LDA": -0.47, "HSE06": -0.36, "methods_agree_on_the_sign": "yes"}, "the wurtzite phase's last filled and first empty levels, in eV": {"HSE06": [0.22, -0.14]}}, "phases": {"wurtzite": {"search": "PET-MAD relaxed 17 starts, of which 17 kept this phase, and r²SCAN+rVV10 refined 1.", "r²SCAN+rVV10": {"a_A": 3.341, "c_A": 4.889, "c_over_a": 1.463, "mean_u": 0.409, "least_and_most_buckling_of_a_column_A": [0.25, 0.57], "volume_per_cation_site_A3": 23.63, "by_element": {"Al": {"coordination": 4.0, "bond_A": 1.917, "bader_charge_e": 2.49}, "Sc": {"coordination": 4.0, "bond_A": 2.086, "bader_charge_e": 1.88}, "N": {"coordination": 3.8, "bond_A": 1.969, "bader_charge_e": -2.24}}, "mean_stress_in_the_plane_GPa": 2.0}, "r²SCAN": {"a_A": 3.34, "c_A": 4.924}, "PBEsol": {"a_A": 3.351, "c_A": 4.825}, "LDA": {"a_A": 3.335, "c_A": 4.728}, "gap_eV": {"r²SCAN+rVV10": 3.22, "r²SCAN": 3.34, "PBEsol": 2.6, "LDA": 2.35, "HSE06": 4.07}}, "layered hexagonal (held flat)": {"r²SCAN+rVV10": {"a_A": 3.341, "c_A": 4.444, "c_over_a": 1.33, "mean_u": 0.5, "least_and_most_buckling_of_a_column_A": [0.0, 0.0], "volume_per_cation_site_A3": 21.48, "by_element": {"Al": {"coordination": 3.9, "bond_A": 1.907, "bader_charge_e": 2.51}, "Sc": {"coordination": 4.5, "bond_A": 2.068, "bader_charge_e": 1.86}, "N": {"coordination": 4.0, "bond_A": 1.964, "bader_charge_e": -2.24}}, "mean_stress_in_the_plane_GPa": -17.1}, "r²SCAN": {"a_A": 3.34, "c_A": 4.464}, "PBEsol": {"a_A": 3.351, "c_A": 4.414}, "LDA": {"a_A": 3.335, "c_A": 4.358}, "gap_eV": {"r²SCAN+rVV10": 1.54, "r²SCAN": 1.57, "PBEsol": 1.14, "LDA": 1.08, "HSE06": 2.31}, "last_filled_and_first_empty_levels'_shifts_from_the_wurtzite_phase_eV": {"HSE06": [1.16, -0.61]}}}, "r²SCAN+rVV10_structure_of_the_wurtzite_phase": {"cell_A": [[10.023, 0.0, 0.0], [0.0, 11.573, 0.0], [0.0, 0.0, 9.778]], "fractional_positions": {"Al": "0.9983 0.0044 0.0007; 0.1654 0.2416 0.0001; 0.9934 0.0060 0.5076; 0.1514 0.2529 0.5077; 0.9948 0.1679 0.7567; 0.1572 0.4109 0.7562; 0.9941 0.6701 0.2609; 0.1573 0.9216 0.2572; 0.9911 0.4954 0.5126; 0.9954 0.6683 0.7462; 0.1597 0.9216 0.7517; 0.3339 0.1714 0.2635; 0.5034 0.4098 0.2649; 0.5119 0.2472 0.5071; 0.5027 0.7511 0.0048; 0.5103 0.9217 0.2567; 0.5051 0.9123 0.7512; 0.8343 0.2507 0.9971; 0.6762 0.0018 0.5107; 0.8346 0.2495 0.5124; 0.6758 0.1646 0.7534; 0.8313 0.4151 0.7535; 0.6623 0.4954 0.0006; 0.8376 0.9126 0.2593; 0.6805 0.5002 0.5076; 0.8321 0.7473 0.5084; 0.6726 0.6673 0.7588; 0.8408 0.9191 0.7469", "Sc": "0.0010 0.1606 0.2450; 0.1597 0.4120 0.2406; 0.9939 0.4987 0.9844; 0.1590 0.7588 0.9991; 0.1532 0.7561 0.4923; 0.3334 0.9998 0.9999; 0.4997 0.2519 0.9928; 0.3347 0.0014 0.4852; 0.3284 0.1651 0.7322; 0.5084 0.4179 0.7315; 0.3369 0.4963 0.9946; 0.3331 0.6710 0.2451; 0.3263 0.4917 0.4906; 0.5148 0.7522 0.4945; 0.3319 0.6726 0.7429; 0.6744 0.9964 0.9880; 0.6686 0.1628 0.2490; 0.8311 0.4180 0.2489; 0.8362 0.7547 0.9911; 0.6719 0.6644 0.2376", "N": "0.9960 0.9879 0.1945; 0.1784 0.2374 0.1944; 0.9929 0.1669 0.4590; 0.1425 0.4099 0.4541; 0.9993 0.0064 0.7000; 0.1457 0.2546 0.7001; 0.9981 0.1675 0.9545; 0.1641 0.4002 0.9548; 0.9963 0.5175 0.1960; 0.1527 0.7591 0.2225; 0.9834 0.6558 0.4583; 0.1479 0.9314 0.4479; 0.9966 0.4991 0.7124; 0.1504 0.7599 0.7093; 0.0002 0.6675 0.9362; 0.1547 0.9304 0.9455; 0.3361 0.0025 0.2263; 0.4901 0.2516 0.2121; 0.3309 0.1857 0.4656; 0.5201 0.4105 0.4665; 0.3345 0.9829 0.7043; 0.5165 0.2396 0.7025; 0.3235 0.1693 0.9429; 0.5098 0.4214 0.9408; 0.3441 0.4911 0.2235; 0.5030 0.7654 0.2045; 0.3330 0.6698 0.4651; 0.5212 0.9274 0.4496; 0.3161 0.4932 0.7104; 0.5189 0.7519 0.7058; 0.3401 0.6743 0.9677; 0.5024 0.9045 0.9442; 0.6755 0.9874 0.2023; 0.8355 0.2505 0.1893; 0.6749 0.1644 0.4637; 0.8341 0.4107 0.4647; 0.6723 0.9992 0.7086; 0.8341 0.2502 0.7072; 0.6784 0.1704 0.9493; 0.8175 0.4099 0.9488; 0.6510 0.4889 0.1945; 0.8463 0.7570 0.2043; 0.6842 0.6570 0.4501; 0.8357 0.9151 0.4585; 0.6858 0.5108 0.7002; 0.8325 0.7528 0.7067; 0.6579 0.6592 0.9593; 0.8511 0.9243 0.9369"}}, "run_times": ["one phase's search with PET-MAD, and its r²SCAN+rVV10 relaxations in our DFT code (96 atoms): 173 s on 4 vCPUs (AMD EPYC).", "one phase's search with PET-MAD, and its r²SCAN+rVV10 relaxations in our DFT code (96 atoms): 137 s on 8 vCPUs (AMD EPYC).", "one phase's r²SCAN+rVV10 relaxations in our DFT code as a clamped film, with starts and steps from PET-MAD (96 atoms): 223 s on 4 vCPUs (AMD EPYC).", "one route's r²SCAN+rVV10 relaxations and elastic bands in our DFT code, with starts and steps from PET-MAD (96 atoms): 450 s on 8 vCPUs (AMD EPYC).", "r²SCAN+rVV10 single points in our DFT code, with a search for lower electronic states and Bader charges (96 atoms): 266 s on 16 vCPUs (AMD EPYC).", "the phases, bands and saddle relaxed again in r²SCAN, in our DFT code, with steps from PET-MAD (96 atoms): 476 s on 8 vCPUs (AMD EPYC).", "r²SCAN single points in our DFT code, with a search for lower electronic states (96 atoms): 110 s on 16 vCPUs (AMD EPYC).", "the phases, bands and saddle relaxed again in PBEsol, in our DFT code, with steps from PET-MAD (96 atoms): 430 s on 8 vCPUs (AMD EPYC).", "PBEsol single points in our DFT code, with a search for lower electronic states (96 atoms): 49 s on 16 vCPUs (AMD EPYC).", "the phases, bands and saddle relaxed again in LDA, in our DFT code, with steps from PET-MAD (96 atoms): 492 s on 8 vCPUs (AMD EPYC).", "LDA single points in our DFT code, with a search for lower electronic states (96 atoms): 33 s on 16 vCPUs (AMD EPYC).", "HSE06 single points in our DFT code, with a search for lower electronic states (96 atoms): 25 s on one H200."]}